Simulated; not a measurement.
{"formula": "Y2Sc4Al3C3", "space_group": "C2/c", "property": "surface energy and work function", "of": {"face": "(0 0 1)", "terminations": ["3 Al, with Y at 2.16 Å beneath it as cut", "Y, with 2 Sc at 0.41 Å beneath it as cut"]}, "method": {"name": "r²SCAN on a slab", "program": "dft", "known_error": "In our r²SCAN tests on four faces of Fe and Ni, work functions were 0.25 to 1.0 eV too low, and Fe's mean surface energy matched measurement; other magnets' are untested."}, "notes": ["The slab was started in the crystal's magnetic order, and no other was tried at the face.", "The surface stress is rough: in our test on one face of a metal, it went from 0.8 to 1.9 N/m with the mesh and the thickness.", "The slab's two sides differ, so its energy and stress are their means, and any pair of numbers is in the order of the terminations.", "The slab is bare and stoichiometric. A learned potential (PET-OMat) chose its cut and starting positions, from which r²SCAN relaxed it, with its middle held. A reconstruction may have been missed, and no other thickness was tried."], "caution": "The crystal's structure or ground state is in some doubt; see the notes after the results.", "structure": {"cell": {"a": 10.12, "b": 5.843, "c": 15.263, "beta": 102.94}, "sites": [["Y", "8f", 0.0468, 0.0824, 0.895], ["Sc", "8f", 0.1092, 0.4121, 0.0771], ["Sc", "8f", 0.2265, 0.4185, 0.4229], ["Al", "4e", 0, 0.4221, 0.25], ["Al", "8f", 0.2467, 0.1619, 0.2501], ["C", "4c", 0.25, 0.25, 0], ["C", "8f", 0.0848, 0.2544, 0.4998]], "relaxed_in": "r²SCAN", "starting_structure": "a calculated one from the Open Quantum Materials Database", "slab": {"atoms": 24, "thickness_A": 14.9, "surface_cell": {"a": 5.84, "b": 5.84, "gamma": 60.0}}}, "values": {"mean_surface_energy_J_per_m2": 1.29, "work_function_eV": [4.61, 4.0], "mean_tensile_surface_stress_averaged_over_directions_N_per_m": 0.3, "outer_atoms_move_out_from_slab_middle_A": [{"Al": -0.06}, {"Y": -0.21}]}, "ground_state": {"method": "r²SCAN", "program": "dft", "energy_above_hull_meV_per_atom": 69, "magnetic_order": "ferromagnetic", "kind_of_order_is_decided_in_this_method": false}, "notes_on_the_results": {"notes": ["The cut breaks 20.3 Sc–Al (3.06 to 3.08 Å) and 16.9 Y–Al (3.58 to 3.65 Å) bonds per nm², besides 3.4 Y–Al (3.68 Å) contacts, for the two new faces together.", "The remaining notes are on the crystal's structure and ground state.", "The magnetic order is undecided, since the lowest states are too close to rank with confidence. DFT often gives a metal weak moments that the real one lacks, so this one's may not be real."]}, "run_times": {"this_property": ["The learned potential PET-OMat, first guess at the structure, which DFT may not use (24 atoms): 8 s on 4 vCPUs (AMD EPYC).", "The learned potential PET-OMat, screening and relaxations of candidate slabs, 3 runs (at most 96 atoms): from 39 s (1 face) to 3.2 min (15 faces) on 16 vCPUs (AMD EPYC), summing to 4.6 min.", "r²SCAN relaxation in a fixed cell, 5 runs (spin-polarised, cell with vacuum): from 14 min (24 atoms, 49 k-points, 5 steps) to 1.7 h (72 atoms, 21 k-points, 7 steps) on 16 vCPUs (AMD EPYC), summing to 4.5 h.", "r²SCAN single point, 4 runs (24 atoms, spin-polarised): from 3.2 min (520 k-points) to 5.4 min (100 k-points, cell with vacuum) on 16 vCPUs (AMD EPYC), summing to 17 min.", "r²SCAN single point, 4 runs (72 atoms, 40 k-points, spin-polarised, cell with vacuum): 13 to 73 min each on 32 vCPUs, summing to 2.3 h.", "Together these used 152 vCPU-hours.", "These runs were for 4 cuts of its faces together."]}}